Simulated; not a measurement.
{"formula": "MnCu6Zn", "space_group": "C2/m", "property": "magnetic moments under pressure", "method": {"name": "r²SCAN, from cells of slightly less and more volume with the shape and atoms relaxed, at 0 K", "program": "dft", "known_error": "In our tests of r²SCAN on three strongly magnetic metals, the net moment's fall with pressure was within 12% of the measured one in two of them, but three times too small in YFe₂, and in 29 crystals whose d ln m/d ln V was 1 or more, another meta-GGA found no magnetic order in half, and typically differed by a factor of two in the rest."}, "notes": ["The remaining notes are on the crystal's structure and ground state.", "r²SCAN can give a metal moments that are too large, or that the real one lacks, and can choose the wrong order."], "structure": {"cell": {"a": 8.165, "b": 3.638, "c": 7.268, "beta": 116.55}, "sites": [["Mn", "2a", 0, 0, 0], ["Cu", "4i", 0.2505, 0, 0.3768], ["Cu", "4i", 0.2505, 0, 0.8739], ["Cu", "4i", 0.4991, 0, 0.2521], ["Zn", "2c", 0, 0, 0.5]], "relaxed_in": "r²SCAN", "starting_structure": "a calculated one from the Alexandria database"}, "values": {"log_moment_slope_with_log_volume": 0.36, "hydrostatic_bulk_modulus_GPa": 143}, "ground_state": {"method": "r²SCAN", "program": "dft", "energy_above_hull_meV_per_atom": 9, "magnetic_order": "antiferromagnetic"}, "notes_on_the_results": {"notes": ["With 2% less and more volume (steps of 0.02 in ln V), and the shape and atoms relaxed, in the same magnetic order, the pressure changes by +3.00 and −2.71 GPa, which is a bulk modulus of 143 GPa. Each 1% of volume changes a by 0.33%, b by 0.34% and c by 0.33%, and the angles too.", "The integral of the spin density's size, which is 0.59 μB per atom, changes by −0.73% when squeezed and by +0.70% when stretched, so d ln m/d ln V is 0.36."]}, "run_times": {"this_property": ["r²SCAN relaxation in a fixed cell, 9 runs (16 atoms, 480 k-points, spin-polarised): from 22 s (1 step) to 2.5 min (3 steps) on 16 vCPUs, summing to 11 min."]}}